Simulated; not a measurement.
{"series": "Responses to fields and strains: ZnO with 2n Al on cation sites and n cation vacancies, in a cell of 48 formula units, stress-free", "what_changes": "the number n", "about": "These values are gathered from the members' own records, and the series may have further members that aren't given here. A pair of members is compared in the methods that have both. The methods disagree on it if two put it in opposite orders, each by more than any stated margin, and it's otherwise too close to tell if one is within that margin. Signs are counted likewise. A percentage is null where the mean size is within the margin. Agreement between methods doesn't show that they're right.", "quantities": [{"quantity": "the wurtzite phase's static permittivity along c", "methods_and_checks": ["DFT, for one domain at 0 K, from structures that the learned potential PET-MAD proposed. Each functional has its own relaxations. Against measurements, the static permittivity of stress-free cells in r²SCAN+rVV10 had errors of +12 to +18% (2 values) in ZnO and its alloys."], "members": [{"member": "n = 0 (Zn48O48)", "r²SCAN+rVV10": 9.52, "r²SCAN": 9.65, "PBEsol": 10.86, "LDA": 10.11, "HSE06": 9.04}, {"member": "n = 1 (Zn45Al2O48)", "note": "Its own record lists a doubt. In PBEsol the wurtzite phase's gap is under 0.6 eV, where a functional's error in the gap can weigh heavily on the responses.", "r²SCAN+rVV10": 9.42, "r²SCAN": 9.53, "PBEsol": 10.6, "LDA": 9.92, "HSE06": 8.99}, {"member": "n = 2 (Zn42Al4O48)", "r²SCAN+rVV10": 9.46, "r²SCAN": 9.57, "PBEsol": 10.51, "LDA": 9.87, "HSE06": 9.17}, {"member": "n = 3 (Zn39Al6O48)", "r²SCAN+rVV10": 9.73, "r²SCAN": 9.83, "PBEsol": 10.76, "LDA": 10.17, "HSE06": 9.52}], "agreement": {"margin": 0.05, "all methods": {"on_each_member's_sign": {"agree": 4, "disagree": 0}, "on_each_pair's_order": {"agree": 2, "disagree": 3, "too_close_to_tell": 1}}, "r²SCAN against r²SCAN+rVV10": {"on_each_member's_sign": {"agree": 4, "disagree": 0}, "on_each_pair's_order": {"agree": 5, "disagree": 0, "too_close_to_tell": 1}, "mean_difference": 0.112, "mean_absolute_difference_as_percent_of_the_mean_size": 1.2, "mean_absolute_difference_in_changes_between_members_as_percent_of_their_mean_size": 9.1}, "PBEsol against r²SCAN+rVV10": {"on_each_member's_sign": {"agree": 4, "disagree": 0}, "on_each_pair's_order": {"agree": 4, "disagree": 1, "too_close_to_tell": 1}, "mean_difference": 1.15, "mean_absolute_difference_as_percent_of_the_mean_size": 12.1, "mean_absolute_difference_in_changes_between_members_as_percent_of_their_mean_size": 107.1}, "LDA against r²SCAN+rVV10": {"on_each_member's_sign": {"agree": 4, "disagree": 0}, "on_each_pair's_order": {"agree": 5, "disagree": 0, "too_close_to_tell": 1}, "mean_difference": 0.485, "mean_absolute_difference_as_percent_of_the_mean_size": 5.1, "mean_absolute_difference_in_changes_between_members_as_percent_of_their_mean_size": 60.6}, "HSE06 against r²SCAN+rVV10": {"on_each_member's_sign": {"agree": 4, "disagree": 0}, "on_each_pair's_order": {"agree": 3, "disagree": 1, "too_close_to_tell": 2}, "mean_difference": -0.353, "mean_absolute_difference_as_percent_of_the_mean_size": 3.7, "mean_absolute_difference_in_changes_between_members_as_percent_of_their_mean_size": 96.0}}}, {"quantity": "the wurtzite phase's e33, in C/m²", "methods_and_checks": ["DFT, for one domain at 0 K, from structures that the learned potential PET-MAD proposed. Each functional has its own relaxations. Against measurements, the constants e of stress-free cells in r²SCAN+rVV10 had errors of +9 to +43% (3 values) in ZnO and its alloys."], "members": [{"member": "n = 0 (Zn48O48)", "r²SCAN+rVV10": 1.33, "r²SCAN": 1.26, "PBEsol": 1.25, "LDA": 1.32, "HSE06": 1.16}, {"member": "n = 1 (Zn45Al2O48)", "note": "Its own record lists a doubt. In PBEsol the wurtzite phase's gap is under 0.6 eV, where a functional's error in the gap can weigh heavily on the responses.", "r²SCAN+rVV10": 1.36, "r²SCAN": 1.29, "PBEsol": 1.28, "LDA": 1.35, "HSE06": 1.18}, {"member": "n = 2 (Zn42Al4O48)", "r²SCAN+rVV10": 1.33, "r²SCAN": 1.26, "PBEsol": 1.24, "LDA": 1.3, "HSE06": 1.17}, {"member": "n = 3 (Zn39Al6O48)", "r²SCAN+rVV10": 1.35, "r²SCAN": 1.27, "PBEsol": 1.26, "LDA": 1.34, "HSE06": 1.18}], "agreement": {"margin": 0.015, "all methods": {"on_each_member's_sign": {"agree": 4, "disagree": 0}, "on_each_pair's_order": {"agree": 1, "disagree": 0, "too_close_to_tell": 5}}, "r²SCAN against r²SCAN+rVV10": {"on_each_member's_sign": {"agree": 4, "disagree": 0}, "on_each_pair's_order": {"agree": 2, "disagree": 0, "too_close_to_tell": 4}, "mean_difference": -0.0725, "mean_absolute_difference_as_percent_of_the_mean_size": 5.4, "mean_absolute_difference_in_changes_between_members_as_percent_of_their_mean_size": 27.3}, "PBEsol against r²SCAN+rVV10": {"on_each_member's_sign": {"agree": 4, "disagree": 0}, "on_each_pair's_order": {"agree": 3, "disagree": 0, "too_close_to_tell": 3}, "mean_difference": -0.085, "mean_absolute_difference_as_percent_of_the_mean_size": 6.3, "mean_absolute_difference_in_changes_between_members_as_percent_of_their_mean_size": 36.4}, "LDA against r²SCAN+rVV10": {"on_each_member's_sign": {"agree": 4, "disagree": 0}, "on_each_pair's_order": {"agree": 4, "disagree": 0, "too_close_to_tell": 2}, "mean_difference": -0.015, "mean_absolute_difference_as_percent_of_the_mean_size": 1.1, "mean_absolute_difference_in_changes_between_members_as_percent_of_their_mean_size": 54.5}, "HSE06 against r²SCAN+rVV10": {"on_each_member's_sign": {"agree": 4, "disagree": 0}, "on_each_pair's_order": {"agree": 2, "disagree": 0, "too_close_to_tell": 4}, "mean_difference": -0.17, "mean_absolute_difference_as_percent_of_the_mean_size": 12.7, "mean_absolute_difference_in_changes_between_members_as_percent_of_their_mean_size": 54.5}}}, {"quantity": "the wurtzite phase's d33 with its plane clamped, in pm/V", "methods_and_checks": ["DFT, for one domain at 0 K, from structures that the learned potential PET-MAD proposed. Each functional has its own relaxations. Against measurements, the constants d of stress-free cells in r²SCAN+rVV10 had errors of +71 to +122% (2 values) in ZnO and its alloys."], "members": [{"member": "n = 0 (Zn48O48)", "r²SCAN+rVV10": 5.95, "r²SCAN": 5.71, "PBEsol": 5.75, "LDA": 5.51, "HSE06": 5.3}, {"member": "n = 1 (Zn45Al2O48)", "note": "Its own record lists a doubt. In PBEsol the wurtzite phase's gap is under 0.6 eV, where a functional's error in the gap can weigh heavily on the responses.", "r²SCAN+rVV10": 6.5, "r²SCAN": 6.17, "PBEsol": 6.27, "LDA": 6.06, "HSE06": 5.7}, {"member": "n = 2 (Zn42Al4O48)", "r²SCAN+rVV10": 6.66, "r²SCAN": 6.32, "PBEsol": 6.39, "LDA": 6.17, "HSE06": 5.92}, {"member": "n = 3 (Zn39Al6O48)", "r²SCAN+rVV10": 7.19, "r²SCAN": 6.71, "PBEsol": 6.89, "LDA": 6.75, "HSE06": 6.23}], "agreement": {"margin": 0.05, "all methods": {"on_each_member's_sign": {"agree": 4, "disagree": 0}, "on_each_pair's_order": {"agree": 6, "disagree": 0}}, "r²SCAN against r²SCAN+rVV10": {"on_each_member's_sign": {"agree": 4, "disagree": 0}, "on_each_pair's_order": {"agree": 6, "disagree": 0}, "mean_difference": -0.348, "mean_absolute_difference_as_percent_of_the_mean_size": 5.3, "mean_absolute_difference_in_changes_between_members_as_percent_of_their_mean_size": 18.8}, "PBEsol against r²SCAN+rVV10": {"on_each_member's_sign": {"agree": 4, "disagree": 0}, "on_each_pair's_order": {"agree": 6, "disagree": 0}, "mean_difference": -0.25, "mean_absolute_difference_as_percent_of_the_mean_size": 3.8, "mean_absolute_difference_in_changes_between_members_as_percent_of_their_mean_size": 8.8}, "LDA against r²SCAN+rVV10": {"on_each_member's_sign": {"agree": 4, "disagree": 0}, "on_each_pair's_order": {"agree": 6, "disagree": 0}, "mean_difference": -0.453, "mean_absolute_difference_as_percent_of_the_mean_size": 6.9, "mean_absolute_difference_in_changes_between_members_as_percent_of_their_mean_size": 3.9}, "HSE06 against r²SCAN+rVV10": {"on_each_member's_sign": {"agree": 4, "disagree": 0}, "on_each_pair's_order": {"agree": 6, "disagree": 0}, "mean_difference": -0.788, "mean_absolute_difference_as_percent_of_the_mean_size": 12.0, "mean_absolute_difference_in_changes_between_members_as_percent_of_their_mean_size": 25.5}}}, {"quantity": "the wurtzite phase's thickness coupling kt², in %", "methods_and_checks": ["DFT, for one domain at 0 K, from structures that the learned potential PET-MAD proposed. Each functional has its own relaxations. This quantity wasn't checked against measurements in ZnO."], "members": [{"member": "n = 0 (Zn48O48)", "r²SCAN+rVV10": 8.6, "r²SCAN": 7.8, "PBEsol": 6.9, "LDA": 7.5, "HSE06": 7.1}, {"member": "n = 1 (Zn45Al2O48)", "note": "Its own record lists a doubt. In PBEsol the wurtzite phase's gap is under 0.6 eV, where a functional's error in the gap can weigh heavily on the responses.", "r²SCAN+rVV10": 9.6, "r²SCAN": 8.6, "PBEsol": 7.8, "LDA": 8.5, "HSE06": 7.8}, {"member": "n = 2 (Zn42Al4O48)", "r²SCAN+rVV10": 9.5, "r²SCAN": 8.6, "PBEsol": 7.8, "LDA": 8.4, "HSE06": 7.9}, {"member": "n = 3 (Zn39Al6O48)", "r²SCAN+rVV10": 10.1, "r²SCAN": 8.9, "PBEsol": 8.4, "LDA": 9.1, "HSE06": 8.0}], "agreement": {"margin": 0.15, "all methods": {"on_each_member's_sign": {"agree": 4, "disagree": 0}, "on_each_pair's_order": {"agree": 4, "disagree": 0, "too_close_to_tell": 2}}, "r²SCAN against r²SCAN+rVV10": {"on_each_member's_sign": {"agree": 4, "disagree": 0}, "on_each_pair's_order": {"agree": 5, "disagree": 0, "too_close_to_tell": 1}, "mean_difference": -0.975, "mean_absolute_difference_as_percent_of_the_mean_size": 10.3, "mean_absolute_difference_in_changes_between_members_as_percent_of_their_mean_size": 28.3}, "PBEsol against r²SCAN+rVV10": {"on_each_member's_sign": {"agree": 4, "disagree": 0}, "on_each_pair's_order": {"agree": 5, "disagree": 0, "too_close_to_tell": 1}, "mean_difference": -1.72, "mean_absolute_difference_as_percent_of_the_mean_size": 18.3, "mean_absolute_difference_in_changes_between_members_as_percent_of_their_mean_size": 6.5}, "LDA against r²SCAN+rVV10": {"on_each_member's_sign": {"agree": 4, "disagree": 0}, "on_each_pair's_order": {"agree": 5, "disagree": 0, "too_close_to_tell": 1}, "mean_difference": -1.07, "mean_absolute_difference_as_percent_of_the_mean_size": 11.4, "mean_absolute_difference_in_changes_between_members_as_percent_of_their_mean_size": 6.5}, "HSE06 against r²SCAN+rVV10": {"on_each_member's_sign": {"agree": 4, "disagree": 0}, "on_each_pair's_order": {"agree": 4, "disagree": 0, "too_close_to_tell": 2}, "mean_difference": -1.75, "mean_absolute_difference_as_percent_of_the_mean_size": 18.5, "mean_absolute_difference_in_changes_between_members_as_percent_of_their_mean_size": 43.5}}}, {"quantity": "the wurtzite phase's C33, in GPa", "methods_and_checks": ["DFT, for one domain at 0 K, from structures that the learned potential PET-MAD proposed. Each functional has its own relaxations. Against measurements, the stiffness of stress-free cells in r²SCAN+rVV10 had errors of −19 to +14% (5 values) in ZnO and its alloys."], "members": [{"member": "n = 0 (Zn48O48)", "r²SCAN+rVV10": 223.0, "r²SCAN": 221.0, "PBEsol": 217.0, "LDA": 239.0, "HSE06": 219.0}, {"member": "n = 1 (Zn45Al2O48)", "note": "Its own record lists a doubt. In PBEsol the wurtzite phase's gap is under 0.6 eV, where a functional's error in the gap can weigh heavily on the responses.", "r²SCAN+rVV10": 209.0, "r²SCAN": 209.0, "PBEsol": 203.0, "LDA": 223.0, "HSE06": 208.0}, {"member": "n = 2 (Zn42Al4O48)", "r²SCAN+rVV10": 199.0, "r²SCAN": 199.0, "PBEsol": 194.0, "LDA": 211.0, "HSE06": 198.0}, {"member": "n = 3 (Zn39Al6O48)", "r²SCAN+rVV10": 187.0, "r²SCAN": 189.0, "PBEsol": 183.0, "LDA": 198.0, "HSE06": 189.0}], "agreement": {"margin": 1.5, "all methods": {"on_each_member's_sign": {"agree": 4, "disagree": 0}, "on_each_pair's_order": {"agree": 6, "disagree": 0}}, "r²SCAN against r²SCAN+rVV10": {"on_each_member's_sign": {"agree": 4, "disagree": 0}, "on_each_pair's_order": {"agree": 6, "disagree": 0}, "mean_difference": 0.0, "mean_absolute_difference_as_percent_of_the_mean_size": 0.5, "mean_absolute_difference_in_changes_between_members_as_percent_of_their_mean_size": 10.2}, "PBEsol against r²SCAN+rVV10": {"on_each_member's_sign": {"agree": 4, "disagree": 0}, "on_each_pair's_order": {"agree": 6, "disagree": 0}, "mean_difference": -5.25, "mean_absolute_difference_as_percent_of_the_mean_size": 2.6, "mean_absolute_difference_in_changes_between_members_as_percent_of_their_mean_size": 5.9}, "LDA against r²SCAN+rVV10": {"on_each_member's_sign": {"agree": 4, "disagree": 0}, "on_each_pair's_order": {"agree": 6, "disagree": 0}, "mean_difference": 13.2, "mean_absolute_difference_as_percent_of_the_mean_size": 6.5, "mean_absolute_difference_in_changes_between_members_as_percent_of_their_mean_size": 14.4}, "HSE06 against r²SCAN+rVV10": {"on_each_member's_sign": {"agree": 4, "disagree": 0}, "on_each_pair's_order": {"agree": 6, "disagree": 0}, "mean_difference": -1.0, "mean_absolute_difference_as_percent_of_the_mean_size": 1.0, "mean_absolute_difference_in_changes_between_members_as_percent_of_their_mean_size": 15.3}}}]}